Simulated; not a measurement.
{"fragment": "CHCCCHCO", "formula": "C5H2O", "face": "Rh(100)", "about": "Part of a network of reactions for the thermal atomic layer deposition of Rh on itself. The slab was cut from the crystal at rev-vdW-DF2's lattice (a = 3.811 Å), and is 7.6 Å thick, with its lowest 60% of atoms held. In rev-vdW-DF2 its surface energy is 14% above that of the lowest face that was tried, (111). In rev-vdW-DF2's tests of this slab with Cl, CO and an adatom, a finer k-mesh than the energies' moved an energy of adsorption by up to 0.01 eV (0.6%), a wider cell (where the site was the same) by 0.007 eV (0.4%), and more held layers by 0.02 eV (1.1%), where the percentages are of those energies' mean size.", "method": "Plane-wave PAW DFT. rev-vdW-DF2 made the structures and vibrations, from starts that learned potentials proposed, and r²SCAN+rVV10, optB88-vdW and RPBE are single points on those structures. optB88-vdW is close kin to rev-vdW-DF2, so their agreement shows little, and RPBE has no dispersion, so it binds large fragments too weakly. A star marks what is adsorbed. Each fragment is alone in its cell on a clean face, where a film that grows is crowded and rough. Energies are electronic, with no zero-point energy unless they say so. The slab is Rh80, with its lowest 48 atoms held, in a cell of 1.16 nm² by 22.5 Å, with a dipole correction. Its k-mesh is 2×2 shifted for structures and 3×3 for energies, which are extrapolated from a Gaussian smearing of 0.2 eV. Each energy had a search for lower electronic states. rev-vdW-DF2's also tested for a magnet, and the other methods have spin only where it found one. Free molecules and solids were relaxed in rev-vdW-DF2 too, in cells and meshes of their own, and each method has one cutoff for them and the slab. Atoms count as bonded within 1.22 times the sum of their covalent radii plus 0.1 Å, and hollows of different stacking aren't told apart. Wavenumbers are with the slab held still, so by the reduced mass the stretch of a bond to one of its atoms is too low, by up to about half where that atom is much the lighter.", "search": "The learned potential PET-MAD relaxed 112 starts, which were made by docking it at random sites. It then tried 96 changes to the lowest. Another learned potential relaxed 144 more starts. DFT relaxed 5 of the proposed structures.", "known_errors": ["Against 9 binding energies of H, O and small molecules on Ru, Rh and Ir, derived from measurements, the mean absolute error was 0.33 eV (29% of the mean size) in rev-vdW-DF2, 0.49 (43%) in r²SCAN+rVV10, 0.33 (29%) in optB88-vdW and 0.29 (25%) in RPBE. In rev-vdW-DF2, all of them were too strong. RPBE's error is mostly that of NH₃ and two alkanes, which it binds too weakly or not at all. In rev-vdW-DF2, 7 differences between them of over 0.2 eV (0.61 on average) were 25% off, and 100% had the right sign. So rev-vdW-DF2 missed our pass mark (0.2 eV and 25%, with differences under 50% off and 85% right in sign). Trends between faces are barely tested. No measured case had a halogen, a precursor or a large ligand, or was on Mo or a compound.", "A random 75 early fragments were searched again, about three times as hard and from another seed. In rev-vdW-DF2 that found a state over 0.1 eV lower (3% of a mean formation energy) in 6 of them, by at most 0.8 eV. The larger ones among them had had about 50 to 65 starts on PET-MAD, where later ones have 112."], "first_starts_that_became_something_else_on_PET-MAD": {"cyclo[C(O)CHCCCH]*": 1, "CCCCHCO* + H*": 1, "CHCCCCO* + H*": 1}, "formation_energy_eV": {"reaction": "5 CH4(g) + H2O(g) → CHCCCHCO* + 10 H2(g)", "rev-vdW-DF2": 5.29, "r²SCAN+rVV10": 5.75, "optB88-vdW": 5.4, "RPBE": 7.42, "range": "2.13 eV, 36% of their mean size (0.46 eV without RPBE)", "signs": "agree"}, "in_rev-vdW-DF2": {"bonded": "C to 2 Rh (×4); C to 1 Rh; O to 2 Rh", "bonds_to_the_slab_Å": {"C1–Rh(s)": [2.09, 2.09], "C3–Rh(s)": [2.09, 2.13], "C4–Rh(s)": [2.07, 2.18], "C5–Rh(s)": [2.26], "C7–Rh(s)": [1.98, 2.12], "O8–Rh(s)": [2.33, 2.37]}, "own_bonds_Å": {"C1–H2": 1.1, "C1–C3": 1.4, "C3–C4": 1.36, "C4–C5": 1.45, "C5–H6": 1.1, "C5–C7": 1.45, "C7–O8": 1.31}, "bader_charge_e": -0.88, "bader_charges_e": {"C1": -0.14, "H2": 0.09, "C3": -0.26, "C4": -0.15, "C5": -0.01, "H6": 0.09, "C7": 0.51, "O8": -1.01}, "work_function_eV": {"clean": 5.37, "with_it": 5.0}, "d_band_centre_of_the_bonded_atoms_when_clean_eV": -1.69, "largest_move_of_a_slab_atom_Å": 0.18, "wavenumbers_cm-1": "153 181 265 281 316 352 357 375 407 428 451 506 551 670 767 796 1014 1027 1114 1202 1288 1611 2985 3024", "poses_and_their_eV_above_it_on_the_structures_mesh": [["C to 2 Rh (×4); C to 1 Rh; O to 2 Rh", 0.0], ["C to 2 Rh (×4); C to 1 Rh", 0.4], ["C to 2 Rh (×3); C to 1 Rh (×2)", 0.45]], "structure_Å": "C1 0.00 0.00 1.58; H2 0.02 0.55 2.53; C3 -0.04 -1.40 1.54; C4 0.02 -2.76 1.56; C5 -0.43 -4.05 2.02; H6 -1.07 -4.13 2.91; C7 0.16 -5.23 1.40; O8 0.07 -6.49 1.74; Rh(s) -1.31 0.66 0.09; Rh(s) 1.35 0.63 0.11; Rh(s) -1.39 -2.03 0.06; Rh(s) 1.39 -2.13 0.14; Rh(s) -1.40 -4.70 0.08; Rh(s) 1.45 -4.78 -0.03; Rh(s) -1.34 -7.40 0.06; Rh(s) 1.40 -7.42 0.07"}, "run_times": ["a search for a fragment's poses with the learned potential PET-MAD (88 atoms): 1,004 s on 16 vCPUs (AMD EPYC).", "relaxations with a learned potential, and not DFT (88 atoms): 25 s on one shared H100.", "rev-vdW-DF2 relaxation of a slab, 6 runs (80 to 88 atoms): 67 to 234 s each on 16 vCPUs (AMD EPYC, Intel Xeon).", "rev-vdW-DF2 single point on a slab, with a search for lower electronic states, 3 runs (80 to 88 atoms): 26 to 597 s each on 16 vCPUs (AMD EPYC, Intel Xeon).", "r²SCAN+rVV10 single point on a slab, with a search for lower electronic states, 2 runs (80 to 88 atoms): 249 to 309 s each on 16 vCPUs (AMD EPYC, Intel Xeon).", "optB88-vdW single point on a slab, with a search for lower electronic states, 2 runs (80 to 88 atoms): 87 to 98 s each on 16 vCPUs (AMD EPYC, Intel Xeon).", "RPBE single point on a slab, with a search for lower electronic states, 2 runs (80 to 88 atoms): 41 to 64 s each on 16 vCPUs (Intel Xeon).", "rev-vdW-DF2 force constants of an adsorbate by finite differences in the DFT code, 2 runs (88 atoms): 498 to 668 s each on 16 vCPUs (AMD EPYC, Intel Xeon)."]}